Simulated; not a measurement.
{"formula": "HfRuAl", "space_group": "P-62m", "property": "Mössbauer parameters", "of": {"nucleus": "99Ru"}, "method": {"name": "r²SCAN", "program": "dft", "known_error": "In our tests its isomer shifts missed 11 measured ones by 0.06 mm/s on average, of a range of 1.9."}, "notes": ["The parameters are for atoms at rest. Velocities are for the γ ray of 89.4 keV. The coupling is eQVzz, for the excited level's tabulated quadrupole moment Q of +231 mb (Stone, IAEA, INDC(NDS)-0833, 2021). A site's number counts its element's sites in the structure's order.", "The isomer shift is against Ru metal, from the density at the nucleus by a straight line that is fitted to the measured shifts of 11 sites. Four of those are complex ions, which we calculated in salts of our own choice. We haven't compared this nucleus's calculated couplings with measured ones.", "Spin–orbit coupling is left out, which can move the gradients at and beside Hf. In our tests it moved some heavy elements' by next to nothing, and Bi's in Bi₂Se₃ by over half."], "values": {"sites": {"Ru1": {"isomer_shift_mm_per_s": -0.18, "quadrupole_coupling_mm_per_s": 0.97, "Vzz_1e21_V_per_m2": 12.6, "asymmetry": 0, "Vzz_axis": "along c"}, "Ru2": {"isomer_shift_mm_per_s": 0.07, "quadrupole_coupling_mm_per_s": 0.52, "Vzz_1e21_V_per_m2": 6.66, "asymmetry": 0, "Vzz_axis": "along c"}}, "mean_isomer_shift_mm_per_s": -0.01}, "structure": {"cell": {"a": 7.288, "c": 3.255}, "sites": [["Hf", "3f", 0.3949, 0, 0], ["Ru", "1a", 0, 0, 0], ["Ru", "2d", "1/3", "2/3", 0.5], ["Al", "3g", 0.7309, 0, 0.5]], "relaxed_in": "r²SCAN", "starting_structure": "a calculated one from the Alexandria database"}, "ground_state": {"method": "r²SCAN", "program": "dft", "energy_above_hull_meV_per_atom": 89, "magnetic_order": "none"}, "notes_on_the_results": {"notes": ["By Löwdin's projections, Ru1's d orbitals hold 7.61 electrons, and dxy + dx²−y² − (dxz + dyz)/2 − dz² is +0.20, with z along the axis of Vzz; Ru2's d orbitals hold 7.47 electrons, and dxy + dx²−y² − (dxz + dyz)/2 − dz² is +0.05, with z along the axis of Vzz. These counts move charge from anions to cations, so they compare only between sites with like neighbours, and to about 0.03 electron. A positive imbalance makes Vzz more positive, but uneven p orbitals, which aren't counted, often outweigh it."]}, "run_times": {"this_property": ["r²SCAN single point with electric field gradients (9 atoms, 3,025 k-points): 15 s on 16 vCPUs (AMD EPYC).", "r²SCAN single point with electric field gradients (9 atoms, 1,620 k-points): 71 s on 4 vCPUs (Intel Xeon).", "r²SCAN single point (9 atoms, 735 k-points): 74 s on 4 vCPUs (Intel Xeon).", "Together these used 14 vCPU-minutes."]}}